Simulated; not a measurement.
{"formula": "Cr5Ge3", "space_group": "I4/mcm", "property": "relaxed structure and ground state", "method": {"name": "vdW-DF-cx", "program": "VASP 6.6.1", "in_general": "The crystal is relaxed with density functional theory in VASP, a plane-wave PAW code, using vdW-DF-cx, a nonlocal van der Waals functional, with spin. DFT starts from a learned potential's guess (PET-MAD or PET-OMat) where that lies near the starting structure, and from the starting structure too where the guess goes far. A few collinear magnetic orders are tried wherever a moment survives, and the relaxation keeps the starting symmetry unless such an order lowers it. All this is at 0 K, for perfectly ordered crystals, without zero-point energy, spin–orbit coupling or a Hubbard U. VASP gives the energies, forces and stresses, and our own optimiser moves the atoms and the cell, with the stress corrected for the finite cutoff.", "caveats": ["This functional's exchange is a GGA's, which makes a magnetic insulator's gap far too narrow, or closes it. In our test rev-vdW-DF2 gave NiCl₂ 1.0 eV, where HSE06 gave 4.2."]}, "notes": ["This functional's exchange is a GGA's, which makes a magnetic insulator's gap far too narrow, or closes it. In our test rev-vdW-DF2 gave NiCl₂ 1.0 eV, where HSE06 gave 4.2."], "values": {"volume_Å3_per_atom": 12.37, "density_g_per_cm3": 8.02, "formation_energy_eV_per_atom": -0.026, "band_gap_eV": 0.0, "magnetic_order": "antiferromagnetic", "net_spin_moment_μB_per_formula_unit": 0.0, "largest_atomic_spin_moment_μB": 0.46}, "structure": {"cell": {"a": 9.224, "c": 4.654}, "sites": [["Cr", "4b", 0, 0.5, 0.25], ["Cr", "16k", 0.0788, 0.2349, 0], ["Ge", "4a", 0, 0, 0.25], ["Ge", "8h", 0.1663, 0.6663, 0]], "relaxed_in": "vdW-DF-cx", "starting_structure": "a calculated one from the Materials Project", "before_relaxation": {"space_group": "I4/mcm", "cell": {"a": 9.321, "c": 4.717}, "sites": [["Cr", "4b", 0, 0.5, 0.25], ["Cr", "16k", 0.0782, 0.2351, 0], ["Ge", "4a", 0, 0, 0.25], ["Ge", "8h", 0.1666, 0.6666, 0]]}}, "notes_on_the_results": {"notes": ["Relaxed Cr₅Ge₃: space group I4/mcm, 16 atoms in the primitive cell, 12.37 Å³ per atom, 8.02 g/cm³", "Neighbours: Cr1 has 10 Cr (2 at 2.33 and 8 at 2.80 Å) and 4 Ge at 2.46 Å. Cr2 has 5 Cr (1 at 2.43, 2 at 2.74 and 2 at 2.80 Å) and 6 Ge at 2.43 to 2.63 Å. Ge1 has 2 Ge at 2.33 Å (180° apart) and 8 Cr at 2.56 Å. Ge2 has 10 Cr at 2.43 to 2.63 Å.", "Formation energy: −0.026 eV per atom, from antiferromagnetic bcc Cr (space group Im-3m) and Ge (space group Fd-3m).", "Magnetism: undecided, since the lowest states are too close to rank with confidence. The results here are for one of them, which is antiferromagnetic, with no net moment. Spins are opposed in all of the Cr2–Cr2 pairs at 2.43 Å and in all at 2.74 Å. The moments within atomic spheres, whose radii are about 0.4 of each atom's shortest bond and so grow with it, are Cr2 ±0.46 μB. DFT often gives a metal weak moments that the real one lacks, so these may not be real.", "This is the lowest state found from 81 collinear starts. With each relaxed and with the full k-points, this state lies 0.3 meV per magnetic atom below the state without moments. The atoms that count as magnetic here are 4/5 of the Cr.", "Band gap (vdW-DF-cx): none, so it is a metal. The density of states at the Fermi level, averaged over about 0.1 eV, is 0.88 per eV per atom."]}, "run_times": {"this_calculation": ["VASP, vdW-DF-cx single point, 88 runs: from 1.8 min (16 atoms, 160 k-points, light settings) to 82 min (32 atoms, 80 k-points, spin-polarised, light settings) on 32 vCPUs, summing to 17 h.", "The learned potential PET-OMat, finite-difference Hessian to precondition DFT's relaxation, 12 runs (16 atoms): 7 to 19 s each on 4 vCPUs, summing to 2.3 min.", "VASP, vdW-DF-cx relaxation, 12 runs (16 atoms): from 6.1 min (160 k-points, 3 steps) to 89 min (240 k-points, spin-polarised, 5 steps) on 32 vCPUs, summing to 8.6 h.", "VASP, vdW-DF-cx single point with band energies (16 atoms, 320 k-points, bands at 101 k-points, spin-polarised): 19 min on 32 vCPUs (Intel Xeon).", "Together these used 824 vCPU-hours."]}}